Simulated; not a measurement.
{"formula": "Sr2MgNi3Sn4", "space_group": "P-4m2", "property": "Bader charges", "method": {"name": "r²SCAN, with Bader's analysis of the density", "program": "our DFT code", "known_error": "In our tests on over 100 crystals, our DFT code's and VASP's mean charges of an element differed by 0.01 e in the median, and by about 0.3 e at most, in perchlorates, where our DFT code's match a calculation with all the electrons."}, "notes": ["Sites are numbered by element in the order of the structure's list, and are given only where an element's atoms differ by 0.05 e or more.", "A Bader charge is not an oxidation state: in a salt it's usually smaller, and in an alloy it also counts how the atoms share the space.", "Our own script averages the atoms' charges, and gives any maximum of the density on a bond between two like atoms of a non-metal or metalloid to those atoms.", "Electrons between the atoms, as in an electride, count as an atom's unless the density has a maximum there.", "The values leave out spin–orbit coupling."], "values": {"mean_charges_e": {"Sr": 1.37, "Mg": 1.48, "Ni": -0.6, "Sn": -0.6}, "charges_of_unlike_sites_e": {"Ni1": -0.55, "Ni2": -0.63, "Sn1": -0.06, "Sn2": -0.04, "Sn3": -1.15}, "mean_basin_volumes_Å3": {"Sr": 19.2, "Mg": 7.0, "Ni": 19.1, "Sn": 29.5}}, "structure": {"cell": {"a": 4.517, "c": 10.831}, "sites": [["Sr", "2g", 0, 0.5, 0.2547], ["Mg", "1a", 0, 0, 0], ["Ni", "1b", 0.5, 0.5, 0], ["Ni", "2g", 0, 0.5, 0.6174], ["Sn", "1c", 0.5, 0.5, 0.5], ["Sn", "1d", 0, 0, 0.5], ["Sn", "2g", 0, 0.5, 0.854]], "relaxed_in": "r²SCAN", "starting_structure": "a calculated one from the Alexandria database"}, "ground_state": {"method": "r²SCAN", "program": "our DFT code", "energy_above_hull_meV_per_atom": 75, "magnetic_order": "none"}, "run_times": {"this_property": ["Our DFT code, r²SCAN single point with Bader charges (10 atoms, 384 k-points): 60 s on 4 vCPUs (Intel Xeon)."]}}